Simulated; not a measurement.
{"formula": "CdCr2Se4", "space_group": "Fd-3m", "property": "sound speeds, the Debye temperature, and rough estimates of the thermal conductivity", "method": {"name": "Christoffel's equation for sound, starting from the crystal as relaxed in r²SCAN", "program": "dft", "run_in": "r²SCAN", "by_quantity": ["Debye temperature, longitudinal speed of sound, transverse speed of sound: r²SCAN, from the elastic constants"], "in_general": "The elastic constants, from strained cells in the ground state's own method, give the speeds and the Debye temperature. Cahill's model gives the conductivity of a glass, and Slack's formula a rough one for the crystal, with no scattering calculated and the anharmonicity guessed from Poisson's ratio. In our test on 51 measured crystals, with r²SCAN's elastic constants, Slack's was typically off by a factor of 2.6, either way. The ground state's own program gives the stresses. Our own scripts fit the elastic constants to them, and apply the published formulas."}, "structure": {"origin_choice": 2, "cell": {"a": 10.81}, "sites": [["Cd", "8a", 0.125, 0.125, 0.125], ["Cr", "16d", 0.5, 0.5, 0.5], ["Se", "32e", 0.2646, 0.2646, 0.2646]], "relaxed_in": "r²SCAN", "starting_structure": "a measured one from the Crystallography Open Database"}, "values": {"longitudinal_sound_speed_of_a_polycrystal_in_km/s": 4.44, "shear_sound_speed_of_a_polycrystal_in_km/s": 2.24, "Debye_mean_of_the_sound_speeds_in_km/s": 2.49, "highest_sound_speed_in_any_direction_in_km/s": 4.69, "lowest_sound_speed_in_any_direction_in_km/s": 1.8, "acoustic_impedance_of_a_polycrystal_in_MRayl": 24.9, "Debye_temperature_from_the_elastic_constants_in_K": 262, "least_lattice_thermal_conductivity_at_300_K_by_Cahill's_model_in_W/(m_K)": 0.58, "lattice_thermal_conductivity_at_300_K_by_Slack's_formula_in_W/(m_K)": 1.7}, "notes_on_the_results": {"notes": ["Sound, from the elastic constants by the DFT code's r²SCAN: in a polycrystal 4.44 km/s lengthwise and 2.24 in shear, from a bulk modulus of 73.1 GPa, a shear modulus of 28.1 GPa and a density of 5.60 g/cm³. Its acoustic impedance is 24.9 MRayl.", "The three waves' speeds in km/s are 4.17, 2.59 and 2.59 along a. Over all directions they range from 1.80 to 4.69.", "Debye temperature: 262 K, from a mean speed of 2.49 km/s, which is over the single crystal's directions and weights the slowest waves most.", "Cahill's model gives 0.58 W/(m K) at 300 K for the conductivity that its lattice would have as a glass, which is roughly the least that it could have.", "Slack's formula gives 1.7 W/(m K) at 300 K, for 14 atoms in the primitive cell and a Grüneisen parameter of 1.97, which is only guessed from Poisson's ratio, 0.33. No scattering of phonons was calculated."]}, "run_times": {"this_calculation": ["r²SCAN relaxation in a fixed cell for the elastic constants, 3 runs (14 atoms, 6×6×6 k-mesh, spin-polarised): from 56 s (1 step) to 6.9 min (4 steps) on 16 vCPUs (Intel Xeon), summing to 13 min."]}}